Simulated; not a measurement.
{"material": "amorphous Al₈₄Hf₁₆ oxide", "family": "amorphous high-κ oxides", "design": {"base": "Al", "second": "Hf", "second_percent": 16, "third": null, "third_percent": 0, "fourth": null, "fourth_percent": 0, "nitrogen": 0}, "nominal_atomic_percent": {"Al": 32.56, "Hf": 6.2, "O": 61.24}, "method": "The learned potential PET-MAD-S 1.6 cooled 6 melts of about 98 atoms (starting temperature 3100 to 3500 K) at 68 to 77 K/ps, with its pressure corrected to DFT's, to 45% of their starting temperature, and then to 300 K in a few ps. r²SCAN+rVV10 then relaxed each glass's atoms and volume at 0 K. Springs kept the hot anions from pairing. So fast a quench leaves more disorder than a real glass has, and the composition may really crystallise or unmix. VASP then calculated the cells in r²SCAN+rVV10 at one k-point, without spin. A learned potential proposes how the ions follow a strain or a field, and directions in which it slides are pinned. That can leave one cell's modulus a fifth too high. The moduli are Voigt's averages, an upper bound. Neighbours are counted within 1.32 times the cation's usual distance to its three nearest anions, and their means are over the cations. The mean bond length averages each kind of bond's median. The formation energy is from the elements' crystals and molecules, with no correction. The electrons' responses are plain r²SCAN's. The spectrum is of independent electrons on a finer mesh, with the empty bands raised by HSE06's shift. Tauc's line is fitted where α is 30,000 to 200,000 per cm, and no gap is given where it ends well below the cells' lowest transitions. The index is at 633 nm, from ε∞ in a finite field, with that spectrum's dispersion.", "check_against_measurements": {"summary": "Against measurements on dense films and bulk glasses of oxides and oxynitrides, this method's mean error, and its root-mean-square error in a change, were: density 1% low and 5% (45 cases); Young's modulus 18% low and 21% (29 cases); index 1% high and 3% (34 cases); dielectric constant κ 3% low and 37% (76 cases); Tauc gap 13% low and 23% (31 cases, and 1 with no value). Over amorphous materials of all sorts, they were 1% high and 2% for 50 bond lengths, and 1% high and 13% for 53 coordination numbers. No formation energy or thermal conductivity was compared.", "properties": {"density": {"bar": "met", "least_change_taken_as_resolved": "12%"}, "Young's modulus": {"bar": "missed, with an error in a change of 21% (23% among films), against a bar of 11% and 64% for predicting no change", "least_change_taken_as_resolved": "26%"}, "refractive index": {"bar": "missed, with an error in a change of 4.1% among films, against a bar of 3.5% and 19% for predicting no change", "least_change_taken_as_resolved": "7%"}, "dielectric constant κ": {"bar": "missed, with an error in a change of 37% (45% among films), against a bar of 15% and 90% for predicting no change", "least_change_taken_as_resolved": "57%"}, "Tauc gap": {"bar": "missed, with an error in a change of 23%, against a bar of 9% and 39% for predicting no change", "least_change_taken_as_resolved": "26%"}, "mean bond length": {"bar": "missed, with an error in a change of 2.7% among films, against a bar of 2% and 22% for predicting no change", "least_change_taken_as_resolved": "4%"}, "mean coordination number": {"bar": "missed, with an error in a change of 13% (15% among films), against a bar of 10% and 69% for predicting no change", "least_change_taken_as_resolved": "17%"}}}, "density_g_per_cm3": {"mean": 4.442, "standard_error": 0.056, "cells": 6}, "youngs_modulus_gpa": {"mean": 159.453, "standard_error": 5.26, "cells": 6}, "refractive_index": {"mean": 1.749, "standard_error": 0.009, "cells": 4}, "static_dielectric_constant": {"mean": 9.718, "standard_error": 0.342, "cells": 4}, "tauc_gap_ev": {"mean": 6.019, "standard_error": 0.054, "cells": 4}, "mean_coordination": {"mean": 4.864, "standard_error": 0.04, "cells": 6}, "mean_bond_length_angstrom": {"mean": 1.868, "standard_error": 0.003, "cells": 6}, "formation_energy_ev_per_atom": {"mean": -3.317, "standard_error": 0.006, "cells": 6}, "neighbours": {"Al": {"O": {"number": 4.609, "median_distance_angstrom": 1.807}}, "Hf": {"O": {"number": 6.222, "median_distance_angstrom": 2.107}}, "O": {"Al": {"number": 2.458, "median_distance_angstrom": 1.807}, "Hf": {"number": 0.622, "median_distance_angstrom": 2.107}}}, "spectrum": {"note": "Near and below the gap it includes the defect states that so fast a quench leaves.", "photon_energy_ev": [5.0, 5.5, 6.0, 6.5, 7.0, 7.5, 8.0, 8.5, 9.0], "epsilon_2": [0.0, 0.004, 0.044, 0.147, 0.501, 1.081, 1.635, 1.905, 2.111]}, "notes_on_the_results": {"remarks": ["HSE06's highest filled and lowest empty levels at Γ, which may be a defect's, lie 5.24, 5.64, 5.56, 5.43 eV apart in the cells. It puts the six levels on each side of the gap 1.19 eV further apart, on average, than r²SCAN does.", "Tauc's line is fitted to the cells' mean r²SCAN spectrum of independent electrons, raised by that much, where α is 30,000 to 200,000 cm⁻¹. α first reaches 10,000 cm⁻¹ at 6.10 eV and 100,000 cm⁻¹ at 7.15 eV.", "The cells' own indices are 1.733, 1.750, 1.775, 1.740, and those cells' mean density is 4.418 g/cm³."]}, "run_times": ["melt and quench on the learned potential PET-MAD-S 1.6, 6 runs (98 atoms): 6,262 to 6,915 s each on 4 vCPUs (AMD EPYC).", "r²SCAN+rVV10 relaxation in VASP, 6 runs (98 atoms): 182 to 388 s each on 16 vCPUs (AMD EPYC, Intel Xeon).", "r²SCAN response to a field in VASP, 4 runs (98 atoms): 482 to 893 s each on 16 vCPUs (AMD EPYC).", "r²SCAN+rVV10 force constants in VASP, 4 runs (98 atoms): 388 to 671 s each on 16 vCPUs (AMD EPYC, Intel Xeon).", "r²SCAN+rVV10 elastic constants in VASP, 6 runs (98 atoms): 420 to 745 s each on 16 vCPUs (AMD EPYC, Intel Xeon).", "HSE06 levels in VASP, 4 runs (98 atoms): 98 to 168 s each on 16 vCPUs (AMD EPYC, Intel Xeon).", "r²SCAN optical spectrum in VASP, 4 runs (98 atoms): 250 to 460 s each on 16 vCPUs (AMD EPYC)."]}